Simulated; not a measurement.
{"formula": "GaPO3S", "space_group": "P1", "property": "band gap under pressure", "method": {"name": "r²SCAN, from cells of slightly less and more volume with the shape and atoms relaxed, at 0 K", "program": "dft", "known_error": "In our tests of r²SCAN on nine mostly stiff crystals without moments, the gap's dE/d ln V was on average 1.0 eV from the measured one and its dE/dP 7 meV per GPa, though a soft crystal's error per GPa can be many times that."}, "notes": ["The remaining notes are on the crystal's structure and ground state.", "The gap in r²SCAN is typically 20 to 30% too narrow, by our tests."], "values": {"gap_slope_with_pressure_meV_per_GPa": 39.3, "gap_slope_with_log_volume_eV": -1.07, "least_direct_gap_slope_with_log_volume_eV": -2.71, "hydrostatic_bulk_modulus_GPa": 27.3}, "structure": {"cell": {"a": 4.85, "b": 5.02, "c": 5.343, "alpha": 113.94, "beta": 92.69, "gamma": 117.66}, "sites": [["Ga", "1a", 0, 0, 0], ["P", "1a", 0.7447, 0.4918, 0.2382], ["O", "1a", 0.4117, 0.2733, 0.2646], ["O", "1a", 0.7332, 0.7451, 0.1532], ["O", "1a", 0.8479, 0.2773, 0.0122], ["S", "1a", 0.1071, 0.7341, 0.6072]], "relaxed_in": "r²SCAN", "starting_structure": "a calculated one from the Open Quantum Materials Database"}, "ground_state": {"method": "r²SCAN", "program": "dft", "energy_above_hull_meV_per_atom": 57, "band_gap_eV": 4.27, "magnetic_order": "none"}, "notes_on_the_results": {"notes": ["With 2% less and more volume (steps of 0.02 in ln V), and the shape and atoms relaxed, the pressure changes by +0.56 and −0.53 GPa, which is a bulk modulus of 27.3 GPa. Each 1% of volume changes a by 0.47%, b by 0.28% and c by 0.50%, and the angles too.", "The r²SCAN gap changes by +20 meV when squeezed and by −23 meV when stretched, so dE/d ln V is −1.07 eV and dE/dP is 39.3 meV per GPa.", "The least direct gap changes by +53 meV when squeezed and by −56 meV when stretched, so its dE/d ln V is −2.71 eV and its dE/dP is 99.1 meV per GPa."]}, "run_times": {"this_property": ["r²SCAN relaxation in a fixed cell, 9 runs (6 atoms, 432 k-points): from 13 s (2 steps) to 28 s (6 steps) on 16 vCPUs (AMD EPYC), summing to 3.0 min.", "r²SCAN single point with band energies, 3 runs (6 atoms, bands at 124 k-points): from 11 s to 15 s (both of those: 100 k-points) on 4 vCPUs (AMD EPYC), summing to 37 s.", "Together these used 51 vCPU-minutes."]}}